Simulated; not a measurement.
{"formula": "Tm3Ru2Ge3", "space_group": "Cmcm", "property": "plasma frequency and Fermi velocity", "method": {"name": "r²SCAN", "program": "Our DFT code and BoltzTraP2 26.3.1", "known_error": "In our tests on 28 metals, its plasma frequencies missed the measured ones by 13% in the median and were mostly too high, most of all in the magnets Fe and FeSn, at 1.7 and 2.6 times the measured."}, "notes": ["BoltzTraP2 interpolated the bands from 836 irreducible k-points. The sums over the Fermi surface are at 300 K, without spin–orbit coupling. The plasma frequency is Drude's, unscreened. All electrons are taken to have one mean free path λ, which isn't calculated. Correlations that make electrons heavier are left out.", "The remaining notes are on the crystal's structure and ground state.", "Tm is calculated as trivalent, with its 4f electrons held in the core, so their moment and levels are left out. Its PAW file is pslibrary's, regenerated with an added f projector that was set by agreement with VASP."], "values": {"plasma_frequency_eV": 2.26, "rms_fermi_velocity_1e5_m_per_s": 3.23, "resistivity_times_mean_free_path_1e-16_ohm_m2": 33.3, "lowest_plasma_frequency_eV": 1.76, "highest_plasma_frequency_eV": 2.9, "resistivity_times_mean_free_path_along_best_axis_1e-16_ohm_m2": 21.4, "resistivity_times_mean_free_path_along_worst_axis_1e-16_ohm_m2": 51.2}, "structure": {"cell": {"a": 4.213, "b": 10.652, "c": 13.734}, "sites": [["Tm", "4c", 0, 0.148, 0.25], ["Tm", "8f", 0, 0.4214, 0.1125], ["Ru", "8f", 0, 0.2871, 0.5827], ["Ge", "4c", 0, 0.8384, 0.25], ["Ge", "8f", 0, 0.1152, 0.0407]], "relaxed_in": "r²SCAN", "starting_structure": "a calculated one from the Materials Project"}, "ground_state": {"method": "r²SCAN", "program": "our DFT code", "energy_above_hull_meV_per_atom": 0, "magnetic_order_without_4f_moments": "none"}, "notes_on_the_results": {"notes": ["The plasma frequency is 2.90 eV along a, 1.93 along b and 1.76 along c, with a root mean square of 2.26. On their own k-mesh, these sums have 0.36 states per eV and atom at the Fermi level.", "The resistivity times λ is 21.4 × 10⁻¹⁶ Ω m² along a, 41.9 along b and 51.2 along c, with a harmonic mean of 33.3."]}, "run_times": {"this_property": ["Our DFT code, r²SCAN single point with band energies, 7 runs (16 atoms, 180 k-points): from 19 s (bands at 60 k-points) to 70 s (bands at 836 k-points) on 16 vCPUs (AMD EPYC), summing to 4.7 min.", "BoltzTraP2, band interpolation and Boltzmann transport, 4 runs (16 atoms, 8 bands): from 2 s (60 irreducible k-points) to 6 s (836 irreducible k-points) on 4 vCPUs (AMD EPYC), summing to 13 s.", "Together these used 75 vCPU-minutes."]}}